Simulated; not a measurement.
{"series": "AlI2* + NiCl2* → AlClI2* + NiCl*, on the clean faces of conductors", "what_changes": "the face", "about": "These values are gathered from the members' own records, and the series may have further members that aren't given here. A pair of members is compared in the methods that have both. The methods disagree on it if two put it in opposite orders, each by more than any stated margin, and it's otherwise too close to tell if one is within that margin. Signs are counted likewise. A percentage is null where the mean size is within the margin. Agreement between methods doesn't show that they're right.", "quantities": [{"quantity": "the reaction's energy, in eV"}, {"quantity": "the barrier, as the rise from the reactants to the highest of them, the top and the products, in eV", "methods_and_checks": ["Plane-wave PAW DFT. rev-vdW-DF2 made the structures and vibrations, from starts that learned potentials proposed, and r²SCAN+rVV10, optB88-vdW and RPBE are single points on those structures. optB88-vdW is close kin to rev-vdW-DF2, so their agreement shows little, and RPBE has no dispersion, so it binds large fragments too weakly. A star marks what is adsorbed. Each fragment is alone in its cell on a clean face, where a film that grows is crowded and rough. Energies are electronic, with no zero-point energy unless they say so. Against 15 barriers of small molecules on Ru, Rh, Ir and NiAl, derived from measurements (three are those of functionals that match molecular beams, one of them RPBE), the mean absolute error was 0.41 eV (46% of the mean size) in rev-vdW-DF2, 0.50 (55%) in r²SCAN+rVV10, 0.35 (39%) in optB88-vdW and 0.16 (18%) in RPBE. On average rev-vdW-DF2 put the 7 from the gas 0.56 eV (77%) too low, the 5 splittings on the surface 0.29 eV (31%) too low and the 3 recombinations 0.28 eV (22%) too high. In rev-vdW-DF2, 29 differences between them of over 0.2 eV (0.87 on average) were 58% off, and 86% had the right sign. So rev-vdW-DF2 missed our pass mark (0.2 eV and 25%, with differences under 50% off and 85% right in sign). RPBE met it. Trends between faces are barely tested. No measured case had a halogen, a precursor or a large ligand, or was on Mo or a silicide. In all 26 whole reactions that were checked against tabulated enthalpies (of metal halides, carbonyls and RuO₄), all four methods put the way from the gaseous precursor to the film too far uphill, by a mean 1.6 to 1.9 eV a molecule (47% to 57% of the mean size). Their spread doesn't show this error, and how it's shared among the steps is unknown."], "members": [{"member": "NiAl(100)", "note": "The minimum just after the top lies 0.22 eV below the products apart, so the way back from there is that much higher.", "rev-vdW-DF2": 0.41, "r²SCAN+rVV10": 0.34, "optB88-vdW": 0.45, "RPBE": 0.55}, {"member": "NiAl(110)", "note": "Further bonds part past its top. AlClI2* has a pose 0.20 eV lower in rev-vdW-DF2 that counts as broken, though its Al–I distance is only 3.44 Å, so its energy depends on where a bond is taken to end.", "r²SCAN+rVV10": 0.49, "optB88-vdW": 0.27, "RPBE": 0.53}, {"member": "Ni₂Al₃(10-11)", "note": "On the lowest proposed path DFT found no saddle, and its start relaxed straight to the products. ", "rev-vdW-DF2": 0.48, "r²SCAN+rVV10": 0.52, "optB88-vdW": 0.53, "RPBE": 0.96}]}]}